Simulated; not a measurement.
{"formula": "RbSrBO3", "space_group": "P6_3/mmc", "property": "band gap", "method": {"name": "HSE06, without phonons or spin–orbit coupling, but for the values that name the coupling", "program": "dft", "known_error": "In our tests on crystals other than halides to which it gave 4 to 6 eV, HSE06 missed 14 measured band gaps by 0.4 eV on average, nearly always too narrow, and 28 edges of absorption by as much, either way."}, "values": {"band_gap_eV": 4.84, "gap_type": "direct", "valence_top_at": "Γ", "conduction_bottom_at": "Γ", "least_direct_gap_eV": 4.84, "band_gap_with_spin_orbit_eV": 4.84}, "structure": {"cell": {"a": 5.715, "c": 6.638}, "sites": [["Rb", "2c", "1/3", "2/3", 0.25], ["Sr", "2a", 0, 0, 0], ["B", "2d", "1/3", "2/3", 0.75], ["O", "6h", 0.8073, 0.6146, 0.25]], "relaxed_in": "r²SCAN", "starting_structure": "a calculated one from the Alexandria database"}, "ground_state": {"method": "r²SCAN", "program": "dft", "energy_above_hull_meV_per_atom": 22, "band_gap_eV": 3.76, "magnetic_order": "none"}, "notes_on_the_results": {"notes": ["Spin–orbit coupling doesn't change the gap in r²SCAN on this structure, and so is taken not to change HSE06's."]}, "run_times": {"this_property": ["HSE06 single point with band energies (12 atoms, 48 k-points, bands at 2 k-points): 14 s on 16 vCPUs (AMD EPYC).", "r²SCAN+SOC single point with band energies (12 atoms, 4×4×4 k-mesh, with a search for the band edges over many further k-points): 9 s on 16 vCPUs (AMD EPYC).", "Together these used 6.1 vCPU-minutes.", "Of these, the runs added for a study of the band edges with spin–orbit coupling (methods run: r²SCAN+SOC) used 2.4 vCPU-minutes.", "A calculation may also rest on runs that weren't added for it."]}}